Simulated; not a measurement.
{"formula": "ErPtGe2", "space_group": "Immm", "property": "Bader charges", "method": {"name": "r²SCAN, with Bader's analysis of the density", "program": "our DFT code", "known_error": "In our tests on ten compounds of lanthanides with 4f in the core, our DFT code's charge on the lanthanide was 0.03 to 0.08 e higher than VASP's, and no other element's differed by more."}, "notes": ["Sites are numbered by element in the order of the structure's list, and are given only where an element's atoms differ by 0.05 e or more.", "A Bader charge is not an oxidation state: in a salt it's usually smaller, and in an alloy it also counts how the atoms share the space.", "Our own script averages the atoms' charges, and gives any maximum of the density on a bond between two like atoms of a non-metal or metalloid to those atoms.", "Electrons between the atoms, as in an electride, count as an atom's unless the density has a maximum there.", "The values leave out spin–orbit coupling.", "The remaining notes are on the crystal's structure and ground state.", "Er is calculated as trivalent, with its 4f electrons held in the core, so their moment and levels are left out. Its PAW file is pslibrary's, regenerated with an added f projector that was set by agreement with VASP.", "The ground state's values with spin–orbit coupling are our DFT code's without it, plus the changes that VASP finds in r²SCAN, since our DFT code can't add it with our PAW files that hold 4f electrons in the core."], "structure": {"cell": {"a": 4.278, "b": 8.661, "c": 16.394}, "sites": [["Er", "4g", 0, 0.2363, 0], ["Er", "4i", 0, 0, 0.2001], ["Pt", "8l", 0, 0.2479, 0.3526], ["Ge", "4i", 0, 0, 0.4279], ["Ge", "4j", 0.5, 0, 0.0736], ["Ge", "8l", 0, 0.3497, 0.2024]], "relaxed_in": "r²SCAN", "starting_structure": "a measured one from the Crystallography Open Database"}, "values": {"mean_charges_e": {"Er": 1.68, "Pt": -1.39, "Ge": -0.15}, "charges_of_unlike_sites_e": {"Er1": 1.73, "Er2": 1.64, "Ge1": -0.12, "Ge2": -0.62, "Ge3": 0.08}, "mean_basin_volumes_Å3": {"Er": 16.0, "Pt": 23.0, "Ge": 18.5}}, "ground_state": {"method": "r²SCAN", "program": "our DFT code", "energy_above_hull_meV_per_atom": 21, "magnetic_order_without_4f_moments": "none"}, "run_times": {"this_property": ["Our DFT code, r²SCAN single point with Bader charges (16 atoms, 288 k-points): 29 s on 16 vCPUs (AMD EPYC)."]}}